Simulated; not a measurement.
{"formula": "MnRhGa", "space_group": "P6_3/mmc", "property": "optical response and colour of a metal", "method": {"name": "r²SCAN", "program": "dft", "known_error": "In our tests on 21 metals, its reflectance near 633 nm missed the measured one by 4 percentage points in the median, but by 19 to 28 in copper, TiN and AuAl₂, and in an earlier test by 38 in VN."}, "notes": ["The spectrum is that of independent particles, without local fields or spin–orbit coupling. The free electrons' damping isn't calculated, but taken as 0.1 eV. The transitions between bands are smeared by 0.1 eV, and their lifetimes, which would smooth peaks and dips, are left out.", "A reflectance is a flat surface's at normal incidence, and the colour is that of its mirror reflection in daylight. They and ε are means over polarisations. The film is free-standing and has that mean ε, and the sunlight is AM1.5G. The sphere is far smaller than the wavelength, and a value for a range is a mean over photon energy.", "These are the figures of the magnetic order that is given, and can change much with that order. The plasma energy and colour can be far off if the moments are false.", "The lowest plasmon is taken as the first energy at which ε₁ rises through zero with an ε₂ under 2, or under 5 if that zero is sharp. The strongest peak of energy loss can lie far higher. Over 8 eV ε₁ often grazes zero, so the plasmon can be many eV wide, and another zero could have counted. Its energy hasn't been tested against measurement.", "The remaining notes are on the crystal's structure and ground state.", "r²SCAN can give a metal moments that are too large, or that the real one lacks, and can choose the wrong order.", "r²SCAN's large moments on Mn made several metals' volumes over 5% too large in our tests."], "caution": "The crystal's structure or ground state is in some doubt; see the notes after the results.", "values": {"unscreened_plasma_energy_of_free_electrons_eV": 4.98, "least_unscreened_plasma_energy_over_polarisations_eV": 4.12, "polarisation_of_plasmon_and_onset": "across c", "lowest_plasmon_eV": 18.39, "interband_onset_eV": null, "reflectance_percent": {"450 nm": 47, "550 nm": 52, "633 nm": 57, "650 nm": 57}, "permittivity_at_633_nm": {"ε1": -4.4, "ε2": 16}, "interband_ε2": {"0.5 eV": 54, "0.75 eV": 47, "1 eV": 33, "1.25 eV": 23, "1.5 eV": 19, "2 eV": 16, "3 eV": 10, "5 eV": 8.1}, "plasmonic_quality_−ε1/ε2_at_633_nm": 0.27, "colour_CIELAB": {"L*": 77, "a*": 2, "b*": 5, "C*": 5}, "sunlight_absorbed_by_an_opaque_piece_percent": 40, "daylight_through_a_10_nm_film_percent": 30, "width_of_hyperbolic_range_eV": 0.0, "absorption_of_a_small_sphere_in_water_um2_per_um3": {"400 to 700 nm": 20, "700 to 1350 nm": 6.0}, "mean_interband_ε2_from_800_to_2500_nm": 34}, "structure": {"cell": {"a": 4.286, "c": 5.347}, "sites": [["Mn", "2a", 0, 0, 0], ["Rh", "2c", "1/3", "2/3", 0.25], ["Ga", "2d", "1/3", "2/3", 0.75]], "relaxed_in": "r²SCAN", "starting_structure": "a calculated one from the Alexandria database"}, "ground_state": {"method": "r²SCAN", "program": "dft", "energy_above_hull_meV_per_atom": 8, "magnetic_order": "ferromagnetic", "kind_of_order_is_decided_in_this_method": false}, "notes_on_the_results": {"notes": ["The free electrons' plasma energy is 4.98 eV (5.4 across c and 4.1 along c). The plasmon is given for light polarised across c, where the crystal conducts best. That polarisation's ε₁ first rises through zero at 2.71 eV, but with an ε₂ of 12 that is too damped to count as a plasmon. The lowest zero that is sharp, or has little loss, is the plasmon at 18.39 eV.", "For light polarised across c, the ε₂ of the transitions between bands is already over 1 at 0.3 eV, the lowest energy that is looked at, so no onset is given. A clear window, in which it stays under 1 just above the plasmon, is looked for only where the plasmon lies under 5 eV.", "At 633 nm, depending on the polarisation, it reflects 54% across c and 62% along c, a contrast of 8 points.", "The absorption of a small sphere of it in water has no strong, clear peak between 0.5 and 5 eV, but rises to 52 μm² per μm³ by 5 eV. The sphere's plasmon needs ε₁ near −3.5 and a small ε₂.", "From 4.62 eV to 5.68 eV, ε₁ is negative for one polarisation and positive for another, and that is the widest of several such stretches. But to count as hyperbolic it has to be larger in size than ε₂ in both, and no such range is 0.05 eV wide. Within that stretch it comes nearest at 5.03 eV, where ε is 1.1 + 8.0i across c and −1.2 + 8.6i along c.", "The remaining notes are on the crystal's structure and ground state.", "The magnetic order is undecided, since the lowest states are too close to rank with confidence."]}, "run_times": {"this_property": ["r²SCAN single point with independent-particle optics (6 atoms, 1,440 k-points, 97 bands, k·p interpolation between the k-points, spin-polarised): 2.2 min on 4 vCPUs (AMD EPYC)."]}}